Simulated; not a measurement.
{"formula": "C14H18Cl4MoN2", "space_group": "C2/m", "property": "electric field gradients and quadrupole couplings", "method": {"name": "r²SCAN+rVV10", "program": "dft", "known_error": "In our tests on 74 crystals, none a known magnet or with a U, 83 quadrupole couplings lay typically 10% from the measured ones, but small ones can be far off, and in four salts with nearly degenerate d orbitals Fe's Mössbauer splittings were mostly 1.6 to 3 times too large."}, "notes": ["The gradients are for atoms at rest. Vzz is the tensor's principal value of largest size. A coupling is the size of eQVzz/h, for the isotope's tabulated quadrupole moment Q (Stone, IAEA, INDC(NDS)-0833, 2021). A site's number counts its element's sites in the structure's order.", "The gradients are those of the magnetic state, whose order, uneven filling of the orbitals or slight distortion can give a site a gradient or an asymmetry that the structure's symmetry forbids. Where it makes a site's atoms differ, the largest is given. An NQR line leaves out the hyperfine field of that order, which would split it.", "Our tests had no ²H, and no ¹⁴N in a molecule. Where water or a CH₃, NH₃ or NH₄ group turns, a measured coupling is an average, and can be far smaller.", "The remaining notes are on the crystal's structure and ground state.", "Without a U, the gap in r²SCAN+rVV10 of a compound with moments on an open d shell can be several times too narrow.", "r²SCAN+rVV10 can choose the wrong magnetic order, or give one to a crystal that really has none."], "caution": "Some of these results are doubtful; see the notes after them.", "values": {"sites": {"N": {"Vzz_1e21_V_per_m2": -4.69, "asymmetry": 0.11, "isotope": "14N", "quadrupole_coupling_size_MHz": 2.32, "highest_NQR_line_MHz": 1.8}, "H1": {"Vzz_1e21_V_per_m2": 2.83, "asymmetry": 0.08, "isotope": "2H", "quadrupole_coupling_size_MHz": 0.196, "highest_NQR_line_MHz": 0.151}, "H2": {"Vzz_1e21_V_per_m2": 2.88, "asymmetry": 0.09, "isotope": "2H", "quadrupole_coupling_size_MHz": 0.199, "highest_NQR_line_MHz": 0.154}, "H3": {"Vzz_1e21_V_per_m2": 2.95, "asymmetry": 0.06, "isotope": "2H", "quadrupole_coupling_size_MHz": 0.204, "highest_NQR_line_MHz": 0.156}, "H4": {"Vzz_1e21_V_per_m2": 2.82, "asymmetry": 0.07, "isotope": "2H", "quadrupole_coupling_size_MHz": 0.195, "highest_NQR_line_MHz": 0.15}, "H5": {"Vzz_1e21_V_per_m2": 2.79, "asymmetry": 0.03, "isotope": "2H", "quadrupole_coupling_size_MHz": 0.193, "highest_NQR_line_MHz": 0.146}, "H6": {"Vzz_1e21_V_per_m2": 2.69, "asymmetry": 0.04, "isotope": "2H", "quadrupole_coupling_size_MHz": 0.186, "highest_NQR_line_MHz": 0.141}, "H7": {"Vzz_1e21_V_per_m2": 2.79, "asymmetry": 0.03, "isotope": "2H", "quadrupole_coupling_size_MHz": 0.193, "highest_NQR_line_MHz": 0.146}, "Mo": {"Vzz_1e21_V_per_m2": -16.5, "asymmetry": 0.03, "isotope": "95Mo", "quadrupole_coupling_size_MHz": 8.79, "highest_NQR_line_MHz": 2.64}, "C1": {"Vzz_1e21_V_per_m2": 3.1, "asymmetry": 0.96}, "C2": {"Vzz_1e21_V_per_m2": -2.88, "asymmetry": 0.93}, "C3": {"Vzz_1e21_V_per_m2": 2.73, "asymmetry": 0.05}, "C4": {"Vzz_1e21_V_per_m2": 2.91, "asymmetry": 0.09}, "C5": {"Vzz_1e21_V_per_m2": 4.37, "asymmetry": 0.05}, "C6": {"Vzz_1e21_V_per_m2": 0.71, "asymmetry": 0.9}, "C7": {"Vzz_1e21_V_per_m2": 0.92, "asymmetry": 0.36}, "Cl": {"Vzz_1e21_V_per_m2": 9.72, "asymmetry": 0.45, "Vzz_axis": "towards a neighbouring Mo", "isotope": "35Cl", "quadrupole_coupling_size_MHz": 19.2, "highest_NQR_line_MHz": 9.91}}}, "structure": {"cell": {"a": 16.191, "b": 7.256, "c": 7.031, "beta": 98.05}, "sites": [["N", "4i", 0.1202, 0, 0.1864], ["H", "4i", 0.0645, 0, 0.4338], ["H", "4i", 0.1884, 0, 0.9595], ["H", "4i", 0.1949, 0, 0.6542], ["H", "4i", 0.3258, 0, 0.1627], ["H", "4i", 0.4145, 0, 0.8509], ["H", "8j", 0.1081, 0.3808, 0.4827], ["H", "8j", 0.1805, 0.3779, 0.1864], ["Mo", "2a", 0, 0, 0], ["C", "4i", 0.1235, 0, 0.3783], ["C", "4i", 0.1931, 0, 0.1144], ["C", "4i", 0.1978, 0, 0.5016], ["C", "4i", 0.2694, 0, 0.2291], ["C", "4i", 0.2737, 0, 0.4295], ["C", "4i", 0.3519, 0, 0.7704], ["C", "4i", 0.3562, 0, 0.5561], ["Cl", "8j", 0.0482, 0.2283, 0.8053]], "relaxed_in": "r²SCAN+rVV10", "starting_structure": "a measured one from the Crystallography Open Database"}, "ground_state": {"method": "r²SCAN+rVV10", "program": "dft", "energy_above_hull_meV_per_atom": 139, "magnetic_order": "ferromagnetic", "kind_of_order_is_decided_in_this_method": false}, "notes_on_the_results": {"notes": ["By Löwdin's projections, Cl's p orbital along the axis of Vzz holds 1.70 electrons, and the two across it 1.87 each on average. These counts move charge from anions to cations, so they compare only between sites with like neighbours, and to about 0.03 electron. In our tests an imbalance of under 0.2 electron followed the gradient poorly.", "Where the asymmetry is near 1, Vzz's sign and axis say little.", "The remaining notes are on the crystal's structure and ground state.", "Its volume ends 7% smaller than in the measured structure from which it began. The calculation leaves out thermal and zero-point expansion.", "The magnetic order is undecided, since the lowest states are too close to rank with confidence. The spins lie 7.0 Å or more apart and hardly couple, so they would be paramagnetic at all but the lowest temperatures.", "The gap depends on the order: in r²SCAN+rVV10 and on the same k-points, another state, with opposed spins and no net moment, has a gap that is 0.06 eV wider."]}, "run_times": {"this_property": ["r²SCAN+rVV10 single point with electric field gradients (39 atoms, 98 k-points, spin-polarised): 36 s on 16 vCPUs (AMD EPYC).", "r²SCAN+rVV10 single point (39 atoms, 98 k-points, spin-polarised): 43 s on 16 vCPUs (AMD EPYC).", "Together these used 21 vCPU-minutes."]}}